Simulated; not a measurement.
{"material": "amorphous La₅₀Hf₄₀Bi₁₀ oxide", "nominal_atomic_percent": {"Bi": 3.7, "Hf": 14.81, "La": 18.52, "O": 62.96}, "how_its_cells_were_made": "The learned potential PET-MAD-S 1.6 cooled 6 melts of about 99 atoms (starting temperature 4400 to 4500 K) at 97 to 99 K/ps, with its pressure corrected to DFT's, to 45% of their starting temperature, and then to 300 K in a few ps. VASP, in r²SCAN+rVV10 without spin, then relaxed each glass's atoms and volume at 0 K. Springs kept the hot anions from pairing. So fast a quench leaves more disorder than a real glass has, and the composition may really crystallise or unmix.", "cell": "Number 4 of 6. One cell's values scatter about the glass's.", "atoms_in_the_cell": {"Bi": 4, "Hf": 15, "La": 18, "O": 63}, "structure": {"method": "A learned potential's quench, last relaxed in r²SCAN+rVV10 by our DFT code.", "cubic_cell_side_angstrom": 11.612, "positions_angstrom": {"Bi": [[0.87, 5.93, 4.01], [5.13, 2.86, 5.32], [3.05, 6.43, 10.24], [6.99, 0.86, 11.39]], "Hf": [[1.77, 3.82, 6.73], [8.87, 6.93, 10.31], [6.75, 4.14, 10.93], [7.88, 2.87, 7.59], [9.52, 10.78, 10.51], [5.23, 10.6, 2.62], [3.28, 10.92, 7.15], [4.31, 3.0, 9.13], [6.13, 0.34, 8.3], [8.5, 9.44, 1.75], [2.35, 9.6, 3.86], [9.6, 6.32, 6.48], [2.88, 9.13, 0.76], [10.01, 2.62, 0.99], [7.96, 0.15, 4.79]], "La": [[8.73, 6.08, 2.61], [6.7, 2.98, 2.35], [10.53, 9.58, 4.69], [2.77, 7.49, 6.8], [10.69, 4.31, 9.29], [11.38, 7.6, 0.95], [0.22, 8.44, 8.96], [1.72, 4.04, 0.84], [3.65, 0.96, 0.36], [6.31, 8.44, 4.95], [0.21, 11.38, 1.53], [5.65, 9.18, 10.32], [6.0, 6.09, 7.86], [8.48, 9.21, 7.77], [4.92, 6.41, 2.21], [1.79, 1.49, 4.1], [9.94, 3.0, 4.52], [11.32, 1.03, 7.46]], "O": [[5.2, 4.75, 9.79], [10.79, 10.88, 8.96], [7.3, 1.12, 6.77], [4.57, 10.28, 0.65], [9.97, 6.47, 8.41], [7.72, 10.19, 0.01], [3.44, 4.17, 7.84], [4.32, 7.71, 0.07], [11.13, 1.94, 2.56], [1.35, 9.09, 2.06], [8.24, 9.88, 5.61], [1.9, 0.5, 6.43], [11.24, 3.54, 11.46], [8.19, 2.91, 0.14], [2.98, 2.78, 10.54], [5.98, 0.67, 1.76], [1.23, 8.02, 4.63], [3.03, 3.2, 5.25], [10.47, 8.32, 6.66], [10.04, 0.79, 0.08], [9.53, 2.33, 8.52], [6.56, 2.43, 9.12], [10.74, 6.31, 10.79], [9.87, 0.64, 5.54], [0.75, 10.89, 3.93], [8.62, 7.49, 0.63], [9.78, 8.28, 2.92], [5.35, 0.1, 10.2], [8.88, 10.95, 3.09], [2.27, 2.11, 1.83], [4.27, 7.45, 8.9], [10.37, 5.8, 4.65], [4.29, 1.2, 7.92], [11.42, 5.65, 2.1], [0.69, 3.05, 8.22], [0.4, 2.82, 5.49], [7.87, 11.09, 9.16], [2.18, 9.64, 8.09], [3.92, 8.74, 2.8], [2.79, 5.73, 1.83], [5.25, 4.11, 3.64], [9.07, 4.32, 6.67], [7.22, 7.75, 9.3], [8.13, 5.04, 9.75], [1.71, 8.08, 11.06], [9.03, 3.74, 2.47], [1.19, 5.61, 6.26], [2.0, 10.89, 0.15], [3.34, 11.31, 3.1], [5.35, 10.24, 7.74], [6.84, 6.67, 3.63], [4.85, 7.02, 6.09], [10.34, 9.85, 0.61], [6.66, 9.14, 2.48], [7.83, 7.17, 6.49], [7.7, 2.09, 4.26], [9.64, 8.78, 9.88], [6.07, 11.02, 4.42], [5.55, 2.6, 0.01], [3.42, 9.67, 5.6], [6.63, 5.15, 1.01], [6.21, 3.94, 6.81], [1.57, 6.64, 8.69]]}}, "density": {"method": "The volume that VASP's r²SCAN+rVV10 gave after the learned potential's quench.", "known_error": "It was 4% from the measured density (root mean square) in 45 oxide glasses and dense films.", "g_per_cm3": 7.45}, "thermal_conductivity": {"method": "Calculated by the harmonic theory of Allen and Feldman, in r²SCAN+rVV10 without spin, by our plane-wave PAW DFT code. That relaxed the cell's atoms again at its volume, to 0.003 eV/Å, and found its force constants by perturbation theory, at 500 eV and Γ. They were interpolated to 4×4×4 wavevectors, with the long-ranged forces of the Born charges. A mode's diffusivity sums its couplings to the others by the heat flux, and we gave that sum's delta function a Gaussian's standard deviation of 0.88 meV, which is four spacings of the lower half of the modes. The modes have Bose–Einstein statistics, and the structure is frozen at every temperature. Anharmonicity, the long free paths of sound waves, any electrons' heat and a film's interfaces are left out.", "known_error": "It usually reads low, and it failed its check on films. For about 55 bulk oxide glasses at room temperature, it gave a median 0.8 of the measured value, and 0.65 to 1.1 for eight in ten. About a quarter of those were measured as diffusivities, which we multiplied by our own heat capacities. For 19 oxide and nitride films the median was 0.8 too, but that range was 0.5 to 1.6, and it predicted the changes between one laboratory's films no better than assuming none. In–Zn and In–Ga–Zn oxides read 0.45 to 0.75, and no oxide of Hf or Zr could be checked. Other temperatures are nearly unchecked, and the cold values can be much lower still, as Si₃N₄'s was at 100 K.", "at_300_k_w_per_m_k": 0.689, "along_x_y_and_z_at_300_k_w_per_m_k": [0.726, 0.687, 0.653], "by_temperature_w_per_m_k": {"100 K": 0.384, "150 K": 0.504, "200 K": 0.59, "250 K": 0.648, "300 K": 0.689, "400 K": 0.737, "500 K": 0.763, "600 K": 0.778}}, "dielectric_response": {"method": "Perturbation theory in r²SCAN+rVV10 by our DFT code, on a shifted 2×2×2 mesh, with the ions' part from the harmonic modes at Γ. One soft mode can dominate that part in a cell.", "known_error": "These weren't themselves checked against measurements. In 356 oxide cells both constants were a median 2% above those of a method in VASP, whose static constant erred by about 25% against measured oxides. That one was 1.6 to 1.8 times too high for five of nine films with much La or Zr, and only 0.4 to 0.6 of the four highest measured constants, those of Nb₂O₅, SrTa₂O₆, LaLuO₃ and a bismuth borate.", "electronic_dielectric_constant": 4.27, "static_dielectric_constant": 22.4, "mean_born_charges_e": {"Bi": 3.74, "Hf": 4.77, "La": 4.17, "O": -2.57}}, "run_times": ["r²SCAN+rVV10 relaxation, perturbation theory with a field and Allen–Feldman sums in our DFT code (100 atoms): 966 s on 16 vCPUs (AMD EPYC)."]}